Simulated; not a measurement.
{"formula": "Ho2O3", "space_group": "C2/m", "property": "refractive index and optical absorption", "method": {"name": "r²SCAN by independent particles, moved to HSE06's gap, without excitons, local fields, phonons or spin–orbit coupling", "program": "our DFT code", "known_error": "We have no test with 4f electrons held in the core, and in our tests on 54 other crystals with direct gaps over 1.2 eV, it missed the refractive index measured below the gap by 3% on average."}, "notes": ["The 4f electrons of Ho are held in the core, so every transition from or to them is missing, and the real crystal can absorb light below these onsets.", "Coordinates of k are in the reciprocal axes of the conventional cell.", "The remaining notes are on the crystal's structure and ground state.", "A real form can lie above another if it is made at high pressure or temperature. DFT can also misrank two forms, as r²SCAN puts rutile above anatase, and hcp Co above bcc.", "Ho is calculated as trivalent, with its 4f electrons held in the core, so their moment and levels are left out. Its PAW file is pslibrary's, regenerated with an added f projector that was set by agreement with VASP.", "The gap in r²SCAN is usually too narrow, but the 4f levels that are left out, above all Pr's and Tb's, can really lie inside a wide gap, and make the real one narrower still."], "caution": "The crystal's structure or ground state is in some doubt; see the notes after the results.", "values": {"refractive_index_at_long_wavelengths": 1.95, "electronic_permittivity": 3.82, "refractive_index_at_589_nm": 1.98, "refractive_index_at_589_nm_by_polarisation": {"at 10° from a": 1.95, "at 20° from c": 1.99, "along b": 2.0}, "birefringence_at_long_wavelengths": 0.04, "birefringence_at_589_nm": 0.043, "abbe_number": 48, "onset_of_direct_absorption_at_1_per_μm_eV": 5.92, "onset_above_band_gap_eV": 0.29, "onset_of_direct_absorption_at_10_per_μm_eV": 6.51, "direct_absorption_at_589_nm_per_μm": 0, "efficiency_of_an_ideal_solar_cell_0.5_μm_thick_by_direct_absorption_percent": 0.0}, "measured": ["Measured on Ho2O3 (Ia-3): electronic permittivity 3.56 (optical region, evaporated thin film).", "Measured on Ho2O3 (phase not stated): electronic permittivity 3.56 (optical-region permittivity, evaporated thin film, amorphous or polycrystalline).", "Measured: refractive index 2.03 (B-type, at 589 nm, only one index listed).", "Measured: refractive index 2.03 (B, at 589 nm)."], "structure": {"cell": {"a": 13.844, "b": 3.458, "c": 8.539, "beta": 100.11}, "sites": [["Ho", "4i", 0.1351, 0, 0.4868], ["Ho", "4i", 0.1908, 0, 0.1373], ["Ho", "4i", 0.4671, 0, 0.1866], ["O", "2a", 0, 0, 0], ["O", "4i", 0.029, 0, 0.6565], ["O", "4i", 0.2935, 0, 0.3767], ["O", "4i", 0.3253, 0, 0.0303], ["O", "4i", 0.3722, 0, 0.7178]], "relaxed_in": "r²SCAN", "starting_structure": "a calculated one from the Materials Project"}, "ground_state": {"method": "r²SCAN", "program": "our DFT code", "energy_above_hull_meV_per_atom": 31, "magnetic_order_without_4f_moments": "none"}, "notes_on_the_results": {"notes": ["Every transition is moved up by 1.02 eV, which makes the least direct gap 5.84 eV, as in HSE06. The band gap in HSE06 is 5.63 eV, and without phonons nothing is absorbed between the two.", "The transition across r²SCAN's least direct gap, at a point near k = (0.88, 0, −0.06), is weak: its Kane energy 2|p|²/m is 0.02 eV, as a mean over polarisations. The first transition at that point whose mean Kane energy is 1 eV or more lies 1.20 eV higher.", "Some polarisation reaches 1 per μm at 5.88 eV, and at 6.13 eV all of them do, a spread of 0.25 eV. The first polarisation lies at 49° from a and the last along b, 90° apart.", "Up to 13 eV, the mean ε₂, smoothed by 0.1 eV, has a peak of 6.2 at 9.7 eV.", "The onsets share the error of HSE06's gap. In our tests on crystals other than halides to which it gave 4 to 6 eV, HSE06 missed 14 measured band gaps by 0.4 eV on average, nearly always too narrow, and 28 edges of absorption by as much, either way.", "The remaining notes are on the crystal's structure and ground state.", "The crystal lies 31 meV per atom above another structure of this formula, a measured one (COD 2101512) in space group Ia-3."]}, "run_times": {"this_property": ["Our DFT code, HSE06 single point with band energies (15 atoms, 36 k-points, bands at 5 k-points): 1.8 min on 16 vCPUs (AMD EPYC).", "Our DFT code, r²SCAN single point with independent-particle optics (15 atoms, 96 k-points, 135 bands, k·p interpolation between the k-points): 98 s on 4 vCPUs (AMD EPYC).", "Our DFT code, r²SCAN single point with independent-particle optics (15 atoms, 96 k-points, 1 k-point for the optics, 59 empty bands): 27 s on 4 vCPUs (AMD EPYC).", "Together these used 36 vCPU-minutes."]}}